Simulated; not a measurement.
{"formula": "Rb2CoO3", "space_group": "Cmce", "property": "effective masses", "method": {"name": "r²SCAN+U without spin–orbit coupling or phonons, as the bare bands' conductivity masses, averaged over each edge's carriers at 300 K", "program": "The DFT code and BoltzTraP2 26.3.1"}, "notes": ["A carrier's mass is the harmonic mean over directions.", "The distance to the next band is the least at one k-point, among the states within 0.1 eV of the edge.", "The moments are held in their order, which a real crystal may have lost at 300 K. Another order, even of nearly the same energy, can halve or double a heavy mass.", "Values are capped at 50 mₑ. A heavier mass is only rough, and the interpolation's noise can make it far too light.", "These masses can depend strongly on the U, and with the same U two codes differed by a quarter in one of our tests. Real carriers in such a crystal may hop as small polarons, which are left out.", "The remaining notes are on the crystal's structure and ground state.", "In our tests on oxides, the gap in r²SCAN with a U missed measured ones by 0.5 eV on average, and was about as often too wide as too narrow.", "r²SCAN+U can choose the wrong magnetic order, or give one to a crystal that really has none."], "caution": "Some of these results are doubtful; see the notes after them.", "structure": {"cell": {"a": 5.846, "b": 11.825, "c": 13.163}, "sites": [["Rb", "8f", 0, 0.0587, 0.1405], ["Rb", "8f", 0, 0.1363, 0.5751], ["Co", "8f", 0, 0.2432, 0.3293], ["O", "8e", 0.25, 0.2733, 0.25], ["O", "8f", 0, 0.0988, 0.3606], ["O", "8f", 0, 0.1682, 0.9356]], "relaxed_in": "r²SCAN+U (U = 2.3 eV on Co)", "starting_structure": "a calculated one from the Materials Cloud three-dimensional crystals database, as copied in the data set Massive Atomic Diversity"}, "values": {"electron_mass_mₑ": 23, "electron_masses_by_direction_mₑ": {"along a": 8.7, "along b": "over 50", "along c": "over 50"}, "electron_density_of_states_mass_mₑ": 17, "effective_density_of_conduction_states_at_300_K_per_cm3": 1.8e+21, "distance_to_the_next_conduction_band_of_its_spin_eV": 0.0, "hole_mass_mₑ": 42, "hole_masses_by_direction_mₑ": {"along a": 17, "along c": "over 50", "along b": "over 50"}, "hole_density_of_states_mass_mₑ": 24, "effective_density_of_valence_states_at_300_K_per_cm3": 2.9e+21, "distance_to_the_next_valence_band_of_its_spin_eV": 0.0}, "ground_state": {"method": "r²SCAN+U", "program": "dft", "energy_above_hull_meV_per_atom": 0, "magnetic_order": "antiferromagnetic"}, "notes_on_the_results": {"notes": ["Electrons: 8.66 mₑ along a, 110 along b and 130 along c, with a harmonic mean of 22.7. Their density-of-states mass, with all bands and valleys, is 17.1 mₑ. Two bands of one spin meet at the edge.", "Holes: 17.0 mₑ along a, 140 along c and 210 along b, with a harmonic mean of 42.4. Their density-of-states mass, with all bands and valleys, is 23.6 mₑ. At the edge's own wavevector, the next band of its spin lies 0.02 eV lower. Among the states within 0.1 eV of the edge, that vertical distance falls to zero.", "The gap of these bands, 1.81 eV, is well under HSE06's, 3.09, but HSE06 can overstate the gaps of such compounds, so either may be the nearer.", "The magnetic cell is twice as large as the crystal's primitive cell. That folds the bands, so the next band can be the same one, brought from another wavevector.", "A check of the slopes at some points suggests that the interpolation makes the electrons about 8% too heavy."], "on_the_method": {"known_error": "We have no test on magnets or on bands as narrow as its electrons' and holes', whose masses depend strongly on the functional and the U, and whose real carriers often hop as small polarons."}}, "run_times": {"this_property": ["r²SCAN+U single point with band energies, 6 runs (48 atoms, 60 k-points, spin-polarised): from 82 s (bands at 20 k-points) to 9.7 min (bands at 160 k-points) on 16 vCPUs, summing to 26 min.", "BoltzTraP2, band interpolation and Boltzmann transport (48 atoms, 48 bands, 29 irreducible k-points): 7 s on 4 vCPUs (AMD EPYC).", "Together these used 6.8 vCPU-hours."]}}